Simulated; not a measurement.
{"formula": "NaTaOCl4", "space_group": "C2", "property": "band gap", "method": {"name": "HSE06, without phonons or spin–orbit coupling, but for the values that name the coupling", "program": "dft"}, "notes": ["HSE06's band edges were sought on its k-mesh, at points where the ground state's bands lie at or near their edges, and where its own levels pointed to a narrower gap. So a place that symmetry doesn't fix is usually taken from those bands, and is only rough.", "The change that spin–orbit coupling makes to the gap is from HSE06 made self-consistent with it.", "Coordinates of k are in the reciprocal axes of the conventional cell."], "values": {"band_gap_eV": 4.04, "gap_type": "indirect", "valence_top_at": "zone-boundary point k = (0.5, 0.5, 0)", "conduction_bottom_at": "zone-boundary point k = (1, 0, 0)", "least_direct_gap_eV": 4.1, "least_direct_gap_at": "near k = (0.62, 0.02, 0.05)", "band_gap_with_spin_orbit_eV": 3.99, "least_direct_gap_with_spin_orbit_eV": 4.03}, "structure": {"cell": {"a": 12.415, "b": 3.842, "c": 6.824, "beta": 106.88}, "sites": [["Na", "2a", 0, 0, 0], ["Ta", "2b", 0, 0.4824, 0.5], ["O", "2b", 0, 0.9986, 0.5], ["Cl", "4c", 0.136, 0.5039, 0.3144], ["Cl", "4c", 0.1427, 0.5049, 0.82]], "relaxed_in": "r²SCAN+rVV10", "starting_structure": "a calculated one, made by putting other elements into a structure from the Materials Project or the Crystallography Open Database and relaxing it with the learned potential PET-OMat"}, "ground_state": {"method": "r²SCAN+rVV10", "program": "dft", "energy_above_hull_meV_per_atom": 14, "band_gap_eV": 3.18, "band_gap_with_spin_orbit_eV": 3.13, "magnetic_order": "none"}, "notes_on_the_results": {"on_the_method": {"known_error": "In our tests on 35 oxides of early transition metals to which it gave over 4 eV, HSE06's gap was always wider than the measured one, mostly an edge of absorption, by 1.0 eV on average."}}, "run_times": {"this_property": ["HSE06 single point with band energies, 2 runs (7 atoms): 11 s (30 k-points, bands at 3 k-points) and 15 s (36 k-points, bands at 5 k-points) on 16 vCPUs (AMD EPYC).", "HSE06+SOC single point with band energies (7 atoms, 30 k-points, bands at 3 k-points): 65 s on 16 vCPUs (AMD EPYC).", "Together these used 24 vCPU-minutes."]}}